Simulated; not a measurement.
{"formula": "Sc2ZrNi4Ge2Si2", "space_group": "Immm", "property": "optical response and colour of a metal", "method": {"name": "r²SCAN", "program": "dft", "known_error": "In our tests on 21 metals, its reflectance near 633 nm missed the measured one by 4 percentage points in the median, but by 19 to 28 in copper, TiN and AuAl₂, and in an earlier test by 38 in VN."}, "notes": ["The spectrum is that of independent particles, without local fields or spin–orbit coupling. The free electrons' damping isn't calculated, but taken as 0.1 eV. The transitions between bands are smeared by 0.1 eV, and their lifetimes, which would smooth peaks and dips, are left out.", "A reflectance is a flat surface's at normal incidence, and the colour is that of its mirror reflection in daylight. They and ε are means over polarisations. The film is free-standing and has that mean ε, and the sunlight is AM1.5G. The sphere is far smaller than the wavelength, and a value for a range is a mean over photon energy.", "The lowest plasmon is taken as the first energy at which ε₁ rises through zero with an ε₂ under 2, or under 5 if that zero is sharp. The strongest peak of energy loss can lie far higher. Over 8 eV ε₁ often grazes zero, so the plasmon can be many eV wide, and another zero could have counted. Its energy hasn't been tested against measurement."], "values": {"unscreened_plasma_energy_of_free_electrons_eV": 2.81, "least_unscreened_plasma_energy_over_polarisations_eV": 2.34, "polarisation_of_plasmon_and_onset": "along a", "lowest_plasmon_eV": 17.98, "interband_onset_eV": null, "reflectance_percent": {"450 nm": 46, "550 nm": 50, "633 nm": 48, "650 nm": 48}, "permittivity_at_633_nm": {"ε1": 6.3, "ε2": 18}, "interband_ε2": {"0.5 eV": 32, "0.75 eV": 21, "1 eV": 29, "1.25 eV": 28, "1.5 eV": 23, "2 eV": 18, "3 eV": 14, "5 eV": 9.6}, "colour_CIELAB": {"L*": 76, "a*": -3, "b*": 3, "C*": 5}, "sunlight_absorbed_by_an_opaque_piece_percent": 49, "daylight_through_a_10_nm_film_percent": 23, "width_of_hyperbolic_range_eV": 0.0, "absorption_of_a_small_sphere_in_water_um2_per_um3": {"400 to 700 nm": 14, "700 to 1350 nm": 5.0}, "mean_interband_ε2_from_800_to_2500_nm": 26}, "structure": {"cell": {"a": 3.83, "b": 6.476, "c": 12.775}, "sites": [["Sc", "4i", 0, 0, 0.3723], ["Zr", "2b", 0, 0.5, 0.5], ["Ni", "8l", 0, 0.1963, 0.1818], ["Ge", "4g", 0, 0.3008, 0], ["Si", "4j", 0.5, 0, 0.2181]], "relaxed_in": "r²SCAN", "starting_structure": "a calculated one from the Open Quantum Materials Database"}, "ground_state": {"method": "r²SCAN", "program": "dft", "energy_above_hull_meV_per_atom": 0, "magnetic_order": "none"}, "notes_on_the_results": {"notes": ["The free electrons' plasma energy is 2.81 eV (3.6 along a, 2.3 along b and 2.4 along c). The plasmon is given for light polarised along a, where the crystal conducts best. That polarisation's ε₁ first rises through zero at 0.74 eV, but with an ε₂ of 18 that is too damped to count as a plasmon. The lowest zero that is sharp, or has little loss, is the plasmon at 17.98 eV.", "Up to 8 eV, the mean ε₂ of the transitions between bands has a local peak of 30 at 1.1 eV. For light polarised along a, the ε₂ of the transitions between bands is already over 1 at 0.3 eV, the lowest energy that is looked at, so no onset is given. A clear window, in which it stays under 1 just above the plasmon, is looked for only where the plasmon lies under 5 eV.", "At 633 nm, depending on the polarisation, it reflects 45% along a, 48% along b and 50% along c, a contrast of 5 points.", "The absorption of a small sphere of it in water has no strong, clear peak between 0.5 and 5 eV, but rises to 50 μm² per μm³ by 5 eV. The sphere's plasmon needs ε₁ near −3.5 and a small ε₂.", "From 3.97 eV to 6.06 eV, ε₁ is negative for one polarisation and positive for another, and that is the widest of several such stretches. But to count as hyperbolic it has to be larger in size than ε₂ in both, and no such range is 0.05 eV wide. Within that stretch it comes nearest at 4.16 eV, where ε is 1.3 + 9.9i along a, 1.9 + 10i along b and −1.8 + 12i along c."]}, "run_times": {"this_property": ["r²SCAN single point with independent-particle optics (11 atoms, 432 k-points, 156 bands, k·p interpolation between the k-points): 2.7 min on 4 vCPUs (AMD EPYC)."]}}